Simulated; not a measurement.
{"material": "amorphous Ho₀.₆Ge₀.₄O₁.₇ on 4H-SiC", "family": "amorphous insulators on GaN and silicon carbide", "design": {"channel": "4H-SiC", "host": "Ho", "guest": "Ge", "share": 0.4, "nitrogen": 0}, "what": "one periodic stack of amorphous Ho₀.₆Ge₀.₄O₁.₇ and 4H-SiC(0001), with two interfaces", "formula": "Ho22C120Ge15H24O75Si120", "method": "Quenched from the melt with the learned potential PET-MAD, and partly relaxed in r²SCAN (our DFT code) with the channel's inner planes held. The barriers use this stack's line-up, HSE06 edges for the channel, and dielectric-dependent PBE0 edges for the vibrating glass. The channel is two mirrored halves, whose backs are capped with hydrogen and face each other across a gap.", "check_against_measurements": {"summary": "Barriers for holes were compared with 18 photoemission values from three groups, mostly of simple oxides on GaN. A change of insulator within one group's values was 0.63 eV off, against 1.03 eV for predicting no change, but among the metal oxides alone it was hardly better than predicting no change. Barriers for electrons failed the same check (1.6 eV off, no better than no change), and oxynitrides, the interface's own dipole and the other properties are unchecked.", "properties": {"barrier for holes": {"bar": "missed, with an error in a change of 0.63 eV, where 0.5 was allowed and predicting no change gives 1.03", "least_change_taken_as_resolved": "0.65 eV"}}, "failed": {"barrier for electrons": "an error in a change of 1.63 eV, against a bar of 0.50 and 1.60 for predicting no change"}}, "known_limit": "Against 12 measured cases on GaN and SiC, ten of this method's conduction edges were within about 0.8 eV, as often high as low. MgO's was about 3 eV too low, and that of an oxide of Al and Ti 1.5 eV too high. So a change in the barrier for electrons between insulators was no better than predicting none. Where our DFT code holds a lanthanide's 4f shell in the core, it uses pslibrary's PAW files with an added f projector. That projector was set by agreement with VASP, so a repeat in VASP isn't wholly independent.", "caveats": ["The learned potential treated Ho as Y. DFT has Ho with its 4f shell in the core, so the edges leave out any 4f levels.", "By our own rule, a cell is partly crystallised if its cations' strongest Bragg peak is over half a perfect crystal's. Glassy ones have 0.15 to 0.4 of it, and some lie between.", "The hybrid's gaps of these glasses can miss those of real films by about 2 eV either way. Silica's is 9.9 eV against a measured 8.9 (Afanas'ev and Stesmans, 2000), and MgO's barriers on GaN are 2.3 eV for holes and 0.1 for electrons, against a measured 1.2 and 2.8 (Supardan and colleagues, 2019)."], "quench_ps": 14.1, "partly_crystallised": false, "strongest_bragg_peak_of_the_cations": 0.265, "barriers_ev": {"electrons": -0.023, "holes": 2.541}, "r2scan_gap_at_one_k_point_ev": 2.311, "largest_force_left_ev_angstrom": 0.266, "structure_from_learned_potential": {"lattice_angstrom": [[9.228, 5.328, 0.0], [-9.228, 5.328, 0.0], [0.0, 0.0, 45.202]], "sites_fractional": [["Si", 0.9967, 0.503, 0.6074], ["Si", 0.1634, 0.8351, 0.6067], ["Si", 0.9929, 0.9976, 0.606], ["Si", 0.1622, 0.3353, 0.6055], ["Si", 0.3321, 0.6676, 0.6064], ["Si", 0.3299, 0.1755, 0.6055], ["Si", 0.4999, 0.5018, 0.6053], ["Si", 0.6627, 0.8385, 0.6063], ["Si", 0.4948, 0.0057, 0.6068], ["Si", 0.6621, 0.3364, 0.6057], ["Si", 0.8379, 0.6675, 0.6069], ["Si", 0.8287, 0.1689, 0.6074], ["C", 0.1646, 0.668, 0.5932], ["C", 0.3285, 0.0039, 0.593], ["C", 0.1598, 0.167, 0.5921], ["C", 0.3321, 0.5015, 0.5923], ["C", 0.4959, 0.8368, 0.5927], ["C", 0.4978, 0.3366, 0.591], ["C", 0.6693, 0.6712, 0.5937], ["C", 0.8295, 0.0029, 0.5923], ["C", 0.6632, 0.1685, 0.5927], ["C", 0.8325, 0.5016, 0.5923], ["C", 0.9986, 0.8342, 0.5921], ["C", 0.9955, 0.3364, 0.5929], ["Si", 0.1661, 0.6667, 0.551], ["Si", 0.3323, 0.0005, 0.5509], ["Si", 0.1653, 0.1665, 0.5505], ["Si", 0.3331, 0.5002, 0.5505], ["Si", 0.4993, 0.8341, 0.5508], ["Si", 0.4996, 0.3338, 0.55], ["Si", 0.6677, 0.6677, 0.551], ["Si", 0.8326, 0.0008, 0.5507], ["Si", 0.6662, 0.1667, 0.5509], ["Si", 0.8335, 0.5004, 0.5506], ["Si", 0.9998, 0.8333, 0.5505], ["Si", 0.9988, 0.334, 0.5509], ["C", 0.1667, 0.5, 0.5368], ["C", 0.3333, 0.8333, 0.5368], ["C", 0.1667, 1.0, 0.5368], ["C", 0.3333, 0.3333, 0.5368], ["C", 0.5, 0.6667, 0.5368], ["C", 0.5, 0.1667, 0.5368], ["C", 0.6667, 0.5, 0.5368], ["C", 0.8333, 0.8333, 0.5368], ["C", 0.6667, 1.0, 0.5368], ["C", 0.8333, 0.3333, 0.5368], ["C", 0.0, 0.6667, 0.5368], ["C", 0.0, 0.1667, 0.5368], ["Si", 0.1667, 0.5, 0.4949], ["Si", 0.3333, 0.8333, 0.4949], ["Si", 0.1667, 1.0, 0.4949], ["Si", 0.3333, 0.3333, 0.4949], ["Si", 0.5, 0.6667, 0.4949], ["Si", 0.5, 0.1667, 0.4949], ["Si", 0.6667, 0.5, 0.4949], ["Si", 0.8333, 0.8333, 0.4949], ["Si", 0.6667, 1.0, 0.4949], ["Si", 0.8333, 0.3333, 0.4949], ["Si", 0.0, 0.6667, 0.4949], ["Si", 0.0, 0.1667, 0.4949], ["C", 0.1667, 0.6667, 0.4809], ["C", 0.3333, 0.0, 0.4809], ["C", 0.1667, 0.1667, 0.4809], ["C", 0.3333, 0.5, 0.4809], ["C", 0.5, 0.8333, 0.4809], ["C", 0.5, 0.3333, 0.4809], ["C", 0.6667, 0.6667, 0.4809], ["C", 0.8333, 0.0, 0.4809], ["C", 0.6667, 0.1667, 0.4809], ["C", 0.8333, 0.5, 0.4809], ["C", 0.0, 0.8333, 0.4809], ["C", 0.0, 0.3333, 0.4809], ["Si", 0.1667, 0.6667, 0.4391], ["Si", 0.3333, 0.0, 0.4391], ["Si", 0.1667, 0.1667, 0.4391], ["Si", 0.3333, 0.5, 0.4391], ["Si", 0.5, 0.8333, 0.4391], ["Si", 0.5, 0.3333, 0.4391], ["Si", 0.6667, 0.6667, 0.4391], ["Si", 0.8333, 0.0, 0.4391], ["Si", 0.6667, 0.1667, 0.4391], ["Si", 0.8333, 0.5, 0.4391], ["Si", 0.0, 0.8333, 0.4391], ["Si", 0.0, 0.3333, 0.4391], ["C", 1.0, 0.5, 0.4253], ["C", 0.1667, 0.8333, 0.4253], ["C", 0.0, 0.0, 0.4253], ["C", 0.1667, 0.3333, 0.4253], ["C", 0.3333, 0.6667, 0.4253], ["C", 0.3333, 0.1667, 0.4253], ["C", 0.5, 0.5, 0.4253], ["C", 0.6667, 0.8333, 0.4253], ["C", 0.5, 1.0, 0.4253], ["C", 0.6667, 0.3333, 0.4253], ["C", 0.8333, 0.6667, 0.4253], ["C", 0.8333, 0.1667, 0.4253], ["Si", 1.0, 0.5, 0.3835], ["Si", 0.1667, 0.8333, 0.3835], ["Si", 0.0, 0.0, 0.3835], ["Si", 0.1667, 0.3333, 0.3835], ["Si", 0.3333, 0.6667, 0.3835], ["Si", 0.3333, 0.1667, 0.3835], ["Si", 0.5, 0.5, 0.3835], ["Si", 0.6667, 0.8333, 0.3835], ["Si", 0.5, 1.0, 0.3835], ["Si", 0.6667, 0.3333, 0.3835], ["Si", 0.8333, 0.6667, 0.3835], ["Si", 0.8333, 0.1667, 0.3835], ["C", 0.1667, 0.6667, 0.3695], ["C", 0.3333, 0.0, 0.3695], ["C", 0.1667, 0.1667, 0.3695], ["C", 0.3333, 0.5, 0.3695], ["C", 0.5, 0.8333, 0.3695], ["C", 0.5, 0.3333, 0.3695], ["C", 0.6667, 0.6667, 0.3695], ["C", 0.8333, 0.0, 0.3695], ["C", 0.6667, 0.1667, 0.3695], ["C", 0.8333, 0.5, 0.3695], ["C", 0.0, 0.8333, 0.3695], ["C", 0.0, 0.3333, 0.3695], ["H", 0.1667, 0.6667, 0.3458], ["H", 0.3333, 0.0, 0.3458], ["H", 0.1667, 0.1667, 0.3458], ["H", 0.3333, 0.5, 0.3458], ["H", 0.5, 0.8333, 0.3458], ["H", 0.5, 0.3333, 0.3458], ["H", 0.6667, 0.6667, 0.3458], ["H", 0.8333, 0.0, 0.3458], ["H", 0.6667, 0.1667, 0.3458], ["H", 0.8333, 0.5, 0.3458], ["H", 0.0, 0.8333, 0.3458], ["H", 0.0, 0.3333, 0.3458], ["Si", 0.0039, 0.5058, 0.9985], ["Si", 0.1716, 0.8341, 0.9973], ["Si", 0.0055, 0.0014, 0.9998], ["Si", 0.1707, 0.3379, 0.0006], ["Si", 0.3377, 0.6678, 0.0006], ["Si", 0.3371, 0.1725, 0.0007], ["Si", 0.5059, 0.5049, 0.0015], ["Si", 0.6654, 0.8339, 0.0009], ["Si", 0.5043, 0.9996, 0.9998], ["Si", 0.6697, 0.3333, 0.9989], ["Si", 0.8343, 0.6688, 0.9984], ["Si", 0.8388, 0.1685, 0.9993], ["C", 0.1696, 0.6695, 0.0133], ["C", 0.336, 0.003, 0.0122], ["C", 0.1693, 0.1696, 0.014], ["C", 0.337, 0.501, 0.0148], ["C", 0.5009, 0.8348, 0.015], ["C", 0.504, 0.3356, 0.0139], ["C", 0.6705, 0.6692, 0.0143], ["C", 0.8375, 0.0018, 0.0135], ["C", 0.6708, 0.1675, 0.0131], ["C", 0.8355, 0.5021, 0.0129], ["C", 0.0041, 0.8335, 0.0126], ["C", 0.0035, 0.3377, 0.0128], ["Si", 0.1667, 0.6674, 0.0552], ["Si", 0.3333, 0.0001, 0.0551], ["Si", 0.1669, 0.1671, 0.0558], ["Si", 0.3338, 0.5002, 0.0561], ["Si", 0.5, 0.8337, 0.056], ["Si", 0.5008, 0.3336, 0.0558], ["Si", 0.6676, 0.667, 0.0558], ["Si", 0.8341, 0.0005, 0.0554], ["Si", 0.6676, 0.1667, 0.0552], ["Si", 0.8339, 0.5007, 0.055], ["Si", 0.0007, 0.8328, 0.0549], ["Si", 0.0005, 0.3344, 0.0553], ["C", 0.1667, 0.5, 0.0695], ["C", 0.3333, 0.8333, 0.0695], ["C", 0.1667, 1.0, 0.0695], ["C", 0.3333, 0.3333, 0.0695], ["C", 0.5, 0.6667, 0.0695], ["C", 0.5, 0.1667, 0.0695], ["C", 0.6667, 0.5, 0.0695], ["C", 0.8333, 0.8333, 0.0695], ["C", 0.6667, 1.0, 0.0695], ["C", 0.8333, 0.3333, 0.0695], ["C", 0.0, 0.6667, 0.0695], ["C", 0.0, 0.1667, 0.0695], ["Si", 0.1667, 0.5, 0.1114], ["Si", 0.3333, 0.8333, 0.1114], ["Si", 0.1667, 1.0, 0.1114], ["Si", 0.3333, 0.3333, 0.1114], ["Si", 0.5, 0.6667, 0.1114], ["Si", 0.5, 0.1667, 0.1114], ["Si", 0.6667, 0.5, 0.1114], ["Si", 0.8333, 0.8333, 0.1114], ["Si", 0.6667, 1.0, 0.1114], ["Si", 0.8333, 0.3333, 0.1114], ["Si", 0.0, 0.6667, 0.1114], ["Si", 0.0, 0.1667, 0.1114], ["C", 0.1667, 0.6667, 0.1254], ["C", 0.3333, 0.0, 0.1254], ["C", 0.1667, 0.1667, 0.1254], ["C", 0.3333, 0.5, 0.1254], ["C", 0.5, 0.8333, 0.1254], ["C", 0.5, 0.3333, 0.1254], ["C", 0.6667, 0.6667, 0.1254], ["C", 0.8333, 0.0, 0.1254], ["C", 0.6667, 0.1667, 0.1254], ["C", 0.8333, 0.5, 0.1254], ["C", 0.0, 0.8333, 0.1254], ["C", 0.0, 0.3333, 0.1254], ["Si", 0.1667, 0.6667, 0.1671], ["Si", 0.3333, 0.0, 0.1671], ["Si", 0.1667, 0.1667, 0.1671], ["Si", 0.3333, 0.5, 0.1671], ["Si", 0.5, 0.8333, 0.1671], ["Si", 0.5, 0.3333, 0.1671], ["Si", 0.6667, 0.6667, 0.1671], ["Si", 0.8333, 0.0, 0.1671], ["Si", 0.6667, 0.1667, 0.1671], ["Si", 0.8333, 0.5, 0.1671], ["Si", 0.0, 0.8333, 0.1671], ["Si", 0.0, 0.3333, 0.1671], ["C", 1.0, 0.5, 0.1809], ["C", 0.1667, 0.8333, 0.1809], ["C", 0.0, 0.0, 0.1809], ["C", 0.1667, 0.3333, 0.1809], ["C", 0.3333, 0.6667, 0.1809], ["C", 0.3333, 0.1667, 0.1809], ["C", 0.5, 0.5, 0.1809], ["C", 0.6667, 0.8333, 0.1809], ["C", 0.5, 1.0, 0.1809], ["C", 0.6667, 0.3333, 0.1809], ["C", 0.8333, 0.6667, 0.1809], ["C", 0.8333, 0.1667, 0.1809], ["Si", 1.0, 0.5, 0.2228], ["Si", 0.1667, 0.8333, 0.2228], ["Si", 0.0, 0.0, 0.2228], ["Si", 0.1667, 0.3333, 0.2228], ["Si", 0.3333, 0.6667, 0.2228], ["Si", 0.3333, 0.1667, 0.2228], ["Si", 0.5, 0.5, 0.2228], ["Si", 0.6667, 0.8333, 0.2228], ["Si", 0.5, 1.0, 0.2228], ["Si", 0.6667, 0.3333, 0.2228], ["Si", 0.8333, 0.6667, 0.2228], ["Si", 0.8333, 0.1667, 0.2228], ["C", 0.1667, 0.6667, 0.2368], ["C", 0.3333, 0.0, 0.2368], ["C", 0.1667, 0.1667, 0.2368], ["C", 0.3333, 0.5, 0.2368], ["C", 0.5, 0.8333, 0.2368], ["C", 0.5, 0.3333, 0.2368], ["C", 0.6667, 0.6667, 0.2368], ["C", 0.8333, 0.0, 0.2368], ["C", 0.6667, 0.1667, 0.2368], ["C", 0.8333, 0.5, 0.2368], ["C", 0.0, 0.8333, 0.2368], ["C", 0.0, 0.3333, 0.2368], ["H", 0.1667, 0.6667, 0.2604], ["H", 0.3333, 0.0, 0.2604], ["H", 0.1667, 0.1667, 0.2604], ["H", 0.3333, 0.5, 0.2604], ["H", 0.5, 0.8333, 0.2604], ["H", 0.5, 0.3333, 0.2604], ["H", 0.6667, 0.6667, 0.2604], ["H", 0.8333, 0.0, 0.2604], ["H", 0.6667, 0.1667, 0.2604], ["H", 0.8333, 0.5, 0.2604], ["H", 0.0, 0.8333, 0.2604], ["H", 0.0, 0.3333, 0.2604], ["Ge", 0.7501, 0.199, 0.8395], ["O", 0.8621, 0.6715, 0.6439], ["O", 0.9054, 0.8119, 0.8544], ["O", 0.3304, 0.1975, 0.6411], ["O", 0.5408, 0.9641, 0.7593], ["Ge", 0.4677, 0.4007, 0.6728], ["Ho", 0.4031, 0.0946, 0.8625], ["O", 0.1847, 0.8368, 0.9604], ["O", 0.6907, 0.0162, 0.916], ["O", 0.677, 0.1798, 0.8026], ["O", 0.8832, 0.3311, 0.9083], ["O", 0.3942, 0.1246, 0.7537], ["Ho", 0.5112, 0.8195, 0.8596], ["O", 0.5028, 0.5765, 0.869], ["O", 0.1406, 0.3392, 0.7476], ["O", 0.6966, 0.5686, 0.8205], ["Ho", 0.1981, 0.9452, 0.7843], ["O", 0.5939, 0.7844, 0.7022], ["O", 0.3478, 0.6382, 0.8274], ["O", 0.0451, 0.4238, 0.7925], ["O", 0.3401, 0.8662, 0.8498], ["O", 0.4261, 0.9756, 0.704], ["O", 0.6581, 0.3444, 0.641], ["Ho", 0.0676, 0.2205, 0.795], ["O", 0.4328, 0.5745, 0.7454], ["Ho", 0.0069, 0.1592, 0.6711], ["O", 0.1723, 0.1155, 0.7003], ["O", 0.748, 0.5652, 0.8873], ["O", 0.8545, 0.1719, 0.9631], ["O", 0.8496, 0.5246, 0.6974], ["O", 0.9727, 0.982, 0.642], ["Ge", 0.3226, 0.4393, 0.8817], ["Ho", 0.924, 0.316, 0.7431], ["Ho", 0.7638, 0.304, 0.6758], ["O", 0.1566, 0.8321, 0.6435], ["Ge", 0.7552, 0.5211, 0.7318], ["O", 0.3281, 0.416, 0.6914], ["Ho", 0.0282, 0.4286, 0.8677], ["O", 0.1848, 0.3438, 0.9634], ["O", 0.1631, 0.6823, 0.6901], ["Ge", 0.6254, 0.5116, 0.8565], ["O", 0.482, 0.0091, 0.6431], ["Ge", 0.0235, 0.9636, 0.7179], ["O", 0.9762, 0.8374, 0.9112], ["O", 0.3332, 0.193, 0.9631], ["Ge", 0.8586, 0.1743, 0.9246], ["O", 0.8264, 0.6699, 0.9619], ["O", 0.9735, 0.324, 0.695], ["Ge", 0.5162, 0.0835, 0.7348], ["Ge", 0.0168, 0.6782, 0.6702], ["Ge", 0.2436, 0.7249, 0.8253], ["O", 0.507, 0.9948, 0.964], ["Ho", 0.281, 0.5462, 0.7791], ["O", 0.0174, 0.6197, 0.8974], ["Ho", 0.181, 0.4997, 0.6759], ["O", 0.9138, 0.1958, 0.8424], ["O", 0.6917, 0.2113, 0.7226], ["O", 0.6177, 0.5543, 0.6944], ["O", 0.4241, 0.8097, 0.9071], ["O", 0.6108, 0.0672, 0.8604], ["Ge", 0.3458, 0.3593, 0.9495], ["O", 0.3382, 0.6595, 0.9653], ["Ho", 0.4907, 0.3038, 0.7972], ["Ho", 0.8427, 0.8176, 0.8066], ["Ho", 0.8214, 0.4886, 0.9343], ["O", 0.0714, 0.6212, 0.8401], ["Ho", 0.3018, 0.0386, 0.6735], ["O", 0.5023, 0.5, 0.9645], ["O", 0.316, 0.3426, 0.7877], ["O", 0.8138, 0.3834, 0.8452], ["O", 0.5103, 0.5106, 0.6415], ["O", 0.0061, 0.8225, 0.6931], ["Ho", 0.1974, 0.01, 0.9297], ["O", 0.996, 0.5133, 0.645], ["O", 0.6704, 0.3327, 0.9631], ["O", 0.0172, 0.0007, 0.9635], ["O", 0.4252, 0.0649, 0.9126], ["O", 0.2468, 0.7561, 0.7873], ["O", 0.0674, 0.9997, 0.7546], ["O", 0.5091, 0.3296, 0.8503], ["Ho", 0.4765, 0.8438, 0.6721], ["O", 0.1528, 0.3379, 0.6414], ["Ho", 0.2085, 0.6597, 0.9317], ["O", 0.9596, 0.1004, 0.9098], ["Ge", 0.6772, 0.0247, 0.7859], ["O", 0.9847, 0.7513, 0.7931], ["O", 0.3502, 0.0954, 0.8151], ["Ho", 0.7793, 0.7864, 0.6724], ["O", 0.5805, 0.4159, 0.7483], ["O", 0.8523, 0.11, 0.7705], ["O", 0.3543, 0.3469, 0.9112], ["O", 0.7637, 0.6979, 0.7392], ["O", 0.6605, 0.8946, 0.8123], ["Ge", 0.586, 0.6485, 0.7246], ["Ho", 0.8252, 0.8737, 0.9371], ["O", 0.034, 0.0266, 0.8156], ["Ho", 0.3252, 0.3027, 0.7343], ["O", 0.2317, 0.5243, 0.8961], ["Ge", 0.9362, 0.7156, 0.8822], ["O", 0.0066, 0.5169, 0.9618], ["O", 0.6539, 0.8435, 0.6426], ["O", 0.6578, 0.8288, 0.9657], ["O", 0.88, 0.9791, 0.7032], ["O", 0.3343, 0.6648, 0.6427], ["O", 0.8613, 0.4816, 0.7559], ["Ge", 0.513, 0.9759, 0.9261], ["O", 0.2052, 0.0569, 0.8823], ["Ho", 0.9115, 0.5298, 0.8033], ["Ho", 0.0335, 0.0712, 0.8641], ["O", 0.8296, 0.1735, 0.6438], ["O", 0.4737, 0.261, 0.6916], ["O", 0.1879, 0.322, 0.8572]]}, "structure_after_r2scan": {"lattice_angstrom": [[9.228, 5.328, 0.0], [-9.228, 5.328, 0.0], [0.0, 0.0, 45.202]], "sites_fractional": [["Si", 0.9978, 0.5012, 0.6069], ["Si", 0.1636, 0.8337, 0.6065], ["Si", 0.995, 0.9989, 0.6072], ["Si", 0.1617, 0.3339, 0.6052], ["Si", 0.3332, 0.6663, 0.606], ["Si", 0.3315, 0.1745, 0.6059], ["Si", 0.499, 0.5, 0.605], ["Si", 0.6654, 0.8366, 0.6055], ["Si", 0.4978, 0.0031, 0.6066], ["Si", 0.6625, 0.3343, 0.6065], ["Si", 0.8382, 0.6659, 0.6068], ["Si", 0.8302, 0.1671, 0.608], ["C", 0.1656, 0.6676, 0.5931], ["C", 0.3301, 0.0029, 0.5936], ["C", 0.1619, 0.1662, 0.5926], ["C", 0.332, 0.5003, 0.592], ["C", 0.4977, 0.8351, 0.5925], ["C", 0.4985, 0.3348, 0.5914], ["C", 0.6694, 0.6689, 0.5934], ["C", 0.832, 0.0019, 0.5925], ["C", 0.6645, 0.1677, 0.5929], ["C", 0.8321, 0.4995, 0.5926], ["C", 0.999, 0.8343, 0.5926], ["C", 0.9958, 0.335, 0.5926], ["Si", 0.1663, 0.6665, 0.5508], ["Si", 0.3326, 0.0006, 0.551], ["Si", 0.1654, 0.1661, 0.5507], ["Si", 0.333, 0.4999, 0.5504], ["Si", 0.4996, 0.8339, 0.5506], ["Si", 0.4997, 0.3334, 0.5502], ["Si", 0.6679, 0.6672, 0.5509], ["Si", 0.8332, 0.0007, 0.5508], ["Si", 0.6666, 0.1667, 0.551], ["Si", 0.8333, 0.4998, 0.5507], ["Si", 0.9997, 0.8335, 0.5507], ["Si", 0.9985, 0.3336, 0.5508], ["C", 0.1667, 0.5, 0.5368], ["C", 0.3333, 0.8333, 0.5368], ["C", 0.1667, 1.0, 0.5368], ["C", 0.3333, 0.3333, 0.5368], ["C", 0.5, 0.6667, 0.5368], ["C", 0.5, 0.1667, 0.5368], ["C", 0.6667, 0.5, 0.5368], ["C", 0.8333, 0.8333, 0.5368], ["C", 0.6667, 1.0, 0.5368], ["C", 0.8333, 0.3333, 0.5368], ["C", 0.0, 0.6667, 0.5368], ["C", 0.0, 0.1667, 0.5368], ["Si", 0.1667, 0.5, 0.4949], ["Si", 0.3333, 0.8333, 0.4949], ["Si", 0.1667, 1.0, 0.4949], ["Si", 0.3333, 0.3333, 0.4949], ["Si", 0.5, 0.6667, 0.4949], ["Si", 0.5, 0.1667, 0.4949], ["Si", 0.6667, 0.5, 0.4949], ["Si", 0.8333, 0.8333, 0.4949], ["Si", 0.6667, 1.0, 0.4949], ["Si", 0.8333, 0.3333, 0.4949], ["Si", 0.0, 0.6667, 0.4949], ["Si", 0.0, 0.1667, 0.4949], ["C", 0.1667, 0.6667, 0.4809], ["C", 0.3333, 0.0, 0.4809], ["C", 0.1667, 0.1667, 0.4809], ["C", 0.3333, 0.5, 0.4809], ["C", 0.5, 0.8333, 0.4809], ["C", 0.5, 0.3333, 0.4809], ["C", 0.6667, 0.6667, 0.4809], ["C", 0.8333, 0.0, 0.4809], ["C", 0.6667, 0.1667, 0.4809], ["C", 0.8333, 0.5, 0.4809], ["C", 0.0, 0.8333, 0.4809], ["C", 0.0, 0.3333, 0.4809], ["Si", 0.1667, 0.6667, 0.4391], ["Si", 0.3333, 0.0, 0.4391], ["Si", 0.1667, 0.1667, 0.4391], ["Si", 0.3333, 0.5, 0.4391], ["Si", 0.5, 0.8333, 0.4391], ["Si", 0.5, 0.3333, 0.4391], ["Si", 0.6667, 0.6667, 0.4391], ["Si", 0.8333, 0.0, 0.4391], ["Si", 0.6667, 0.1667, 0.4391], ["Si", 0.8333, 0.5, 0.4391], ["Si", 0.0, 0.8333, 0.4391], ["Si", 0.0, 0.3333, 0.4391], ["C", 1.0, 0.5, 0.4253], ["C", 0.1667, 0.8333, 0.4253], ["C", 0.0, 0.0, 0.4253], ["C", 0.1667, 0.3333, 0.4253], ["C", 0.3333, 0.6667, 0.4253], ["C", 0.3333, 0.1667, 0.4253], ["C", 0.5, 0.5, 0.4253], ["C", 0.6667, 0.8333, 0.4253], ["C", 0.5, 1.0, 0.4253], ["C", 0.6667, 0.3333, 0.4253], ["C", 0.8333, 0.6667, 0.4253], ["C", 0.8333, 0.1667, 0.4253], ["Si", 1.0, 0.5, 0.3835], ["Si", 0.1667, 0.8333, 0.3835], ["Si", 0.0, 0.0, 0.3835], ["Si", 0.1667, 0.3333, 0.3835], ["Si", 0.3333, 0.6667, 0.3835], ["Si", 0.3333, 0.1667, 0.3835], ["Si", 0.5, 0.5, 0.3835], ["Si", 0.6667, 0.8333, 0.3835], ["Si", 0.5, 1.0, 0.3835], ["Si", 0.6667, 0.3333, 0.3835], ["Si", 0.8333, 0.6667, 0.3835], ["Si", 0.8333, 0.1667, 0.3835], ["C", 0.1667, 0.6667, 0.3695], ["C", 0.3333, 0.0, 0.3695], ["C", 0.1667, 0.1667, 0.3695], ["C", 0.3333, 0.5, 0.3695], ["C", 0.5, 0.8333, 0.3695], ["C", 0.5, 0.3333, 0.3695], ["C", 0.6667, 0.6667, 0.3695], ["C", 0.8333, 0.0, 0.3695], ["C", 0.6667, 0.1667, 0.3695], ["C", 0.8333, 0.5, 0.3695], ["C", 0.0, 0.8333, 0.3695], ["C", 0.0, 0.3333, 0.3695], ["H", 0.1667, 0.6667, 0.3458], ["H", 0.3333, 0.0, 0.3458], ["H", 0.1667, 0.1667, 0.3458], ["H", 0.3333, 0.5, 0.3458], ["H", 0.5, 0.8333, 0.3458], ["H", 0.5, 0.3333, 0.3458], ["H", 0.6667, 0.6667, 0.3458], ["H", 0.8333, 0.0, 0.3458], ["H", 0.6667, 0.1667, 0.3458], ["H", 0.8333, 0.5, 0.3458], ["H", 0.0, 0.8333, 0.3458], ["H", 0.0, 0.3333, 0.3458], ["Si", 0.0024, 0.5024, 0.9986], ["Si", 0.1698, 0.8304, 0.9974], ["Si", 0.004, 0.9976, 0.0002], ["Si", 0.1686, 0.3337, 0.0008], ["Si", 0.3358, 0.6645, 0.0004], ["Si", 0.3349, 0.1668, 0.0013], ["Si", 0.5032, 0.5009, 0.0014], ["Si", 0.6638, 0.8309, 0.0008], ["Si", 0.5024, 0.9963, 0.9995], ["Si", 0.6673, 0.3298, 0.9992], ["Si", 0.8318, 0.6646, 0.9992], ["Si", 0.8362, 0.1638, 0.9995], ["C", 0.1682, 0.6661, 0.0133], ["C", 0.3347, 0.999, 0.0124], ["C", 0.1678, 0.1662, 0.0142], ["C", 0.3351, 0.4981, 0.0147], ["C", 0.4994, 0.8321, 0.0147], ["C", 0.5019, 0.3322, 0.014], ["C", 0.6677, 0.6658, 0.0144], ["C", 0.836, 0.9983, 0.0137], ["C", 0.6688, 0.164, 0.0131], ["C", 0.834, 0.4986, 0.0131], ["C", 0.0025, 0.83, 0.0129], ["C", 0.0014, 0.3339, 0.0126], ["Si", 0.1665, 0.6669, 0.0552], ["Si", 0.3332, 0.9994, 0.0551], ["Si", 0.1666, 0.1665, 0.0559], ["Si", 0.3336, 0.4998, 0.056], ["Si", 0.4997, 0.8333, 0.0558], ["Si", 0.5005, 0.3331, 0.0558], ["Si", 0.6669, 0.6664, 0.0558], ["Si", 0.8338, 0.9997, 0.0554], ["Si", 0.6671, 0.166, 0.0552], ["Si", 0.8337, 0.5, 0.0551], ["Si", 0.0005, 0.8321, 0.0551], ["Si", 0.0003, 0.3338, 0.0552], ["C", 0.1667, 0.5, 0.0695], ["C", 0.3333, 0.8333, 0.0695], ["C", 0.1667, 1.0, 0.0695], ["C", 0.3333, 0.3333, 0.0695], ["C", 0.5, 0.6667, 0.0695], ["C", 0.5, 0.1667, 0.0695], ["C", 0.6667, 0.5, 0.0695], ["C", 0.8333, 0.8333, 0.0695], ["C", 0.6667, 1.0, 0.0695], ["C", 0.8333, 0.3333, 0.0695], ["C", 0.0, 0.6667, 0.0695], ["C", 0.0, 0.1667, 0.0695], ["Si", 0.1667, 0.5, 0.1114], ["Si", 0.3333, 0.8333, 0.1114], ["Si", 0.1667, 1.0, 0.1114], ["Si", 0.3333, 0.3333, 0.1114], ["Si", 0.5, 0.6667, 0.1114], ["Si", 0.5, 0.1667, 0.1114], ["Si", 0.6667, 0.5, 0.1114], ["Si", 0.8333, 0.8333, 0.1114], ["Si", 0.6667, 1.0, 0.1114], ["Si", 0.8333, 0.3333, 0.1114], ["Si", 0.0, 0.6667, 0.1114], ["Si", 0.0, 0.1667, 0.1114], ["C", 0.1667, 0.6667, 0.1254], ["C", 0.3333, 0.0, 0.1254], ["C", 0.1667, 0.1667, 0.1254], ["C", 0.3333, 0.5, 0.1254], ["C", 0.5, 0.8333, 0.1254], ["C", 0.5, 0.3333, 0.1254], ["C", 0.6667, 0.6667, 0.1254], ["C", 0.8333, 0.0, 0.1254], ["C", 0.6667, 0.1667, 0.1254], ["C", 0.8333, 0.5, 0.1254], ["C", 0.0, 0.8333, 0.1254], ["C", 0.0, 0.3333, 0.1254], ["Si", 0.1667, 0.6667, 0.1671], ["Si", 0.3333, 0.0, 0.1671], ["Si", 0.1667, 0.1667, 0.1671], ["Si", 0.3333, 0.5, 0.1671], ["Si", 0.5, 0.8333, 0.1671], ["Si", 0.5, 0.3333, 0.1671], ["Si", 0.6667, 0.6667, 0.1671], ["Si", 0.8333, 0.0, 0.1671], ["Si", 0.6667, 0.1667, 0.1671], ["Si", 0.8333, 0.5, 0.1671], ["Si", 0.0, 0.8333, 0.1671], ["Si", 0.0, 0.3333, 0.1671], ["C", 1.0, 0.5, 0.1809], ["C", 0.1667, 0.8333, 0.1809], ["C", 0.0, 0.0, 0.1809], ["C", 0.1667, 0.3333, 0.1809], ["C", 0.3333, 0.6667, 0.1809], ["C", 0.3333, 0.1667, 0.1809], ["C", 0.5, 0.5, 0.1809], ["C", 0.6667, 0.8333, 0.1809], ["C", 0.5, 1.0, 0.1809], ["C", 0.6667, 0.3333, 0.1809], ["C", 0.8333, 0.6667, 0.1809], ["C", 0.8333, 0.1667, 0.1809], ["Si", 1.0, 0.5, 0.2228], ["Si", 0.1667, 0.8333, 0.2228], ["Si", 0.0, 0.0, 0.2228], ["Si", 0.1667, 0.3333, 0.2228], ["Si", 0.3333, 0.6667, 0.2228], ["Si", 0.3333, 0.1667, 0.2228], ["Si", 0.5, 0.5, 0.2228], ["Si", 0.6667, 0.8333, 0.2228], ["Si", 0.5, 1.0, 0.2228], ["Si", 0.6667, 0.3333, 0.2228], ["Si", 0.8333, 0.6667, 0.2228], ["Si", 0.8333, 0.1667, 0.2228], ["C", 0.1667, 0.6667, 0.2368], ["C", 0.3333, 0.0, 0.2368], ["C", 0.1667, 0.1667, 0.2368], ["C", 0.3333, 0.5, 0.2368], ["C", 0.5, 0.8333, 0.2368], ["C", 0.5, 0.3333, 0.2368], ["C", 0.6667, 0.6667, 0.2368], ["C", 0.8333, 0.0, 0.2368], ["C", 0.6667, 0.1667, 0.2368], ["C", 0.8333, 0.5, 0.2368], ["C", 0.0, 0.8333, 0.2368], ["C", 0.0, 0.3333, 0.2368], ["H", 0.1667, 0.6667, 0.2604], ["H", 0.3333, 0.0, 0.2604], ["H", 0.1667, 0.1667, 0.2604], ["H", 0.3333, 0.5, 0.2604], ["H", 0.5, 0.8333, 0.2604], ["H", 0.5, 0.3333, 0.2604], ["H", 0.6667, 0.6667, 0.2604], ["H", 0.8333, 0.0, 0.2604], ["H", 0.6667, 0.1667, 0.2604], ["H", 0.8333, 0.5, 0.2604], ["H", 0.0, 0.8333, 0.2604], ["H", 0.0, 0.3333, 0.2604], ["Ge", 0.7423, 0.1888, 0.8415], ["O", 0.8636, 0.669, 0.644], ["O", 0.891, 0.7945, 0.8566], ["O", 0.335, 0.1937, 0.6425], ["O", 0.5468, 0.9461, 0.7616], ["Ge", 0.4656, 0.3728, 0.6688], ["Ho", 0.3778, 0.0627, 0.8614], ["O", 0.1821, 0.8315, 0.9604], ["O", 0.6795, 0.0078, 0.9143], ["O", 0.6923, 0.1697, 0.8027], ["O", 0.8732, 0.319, 0.9111], ["O", 0.4028, 0.098, 0.7528], ["Ho", 0.5212, 0.8183, 0.8601], ["O", 0.495, 0.546, 0.8713], ["O", 0.1331, 0.2598, 0.7385], ["O", 0.6814, 0.5474, 0.8211], ["Ho", 0.2137, 0.9015, 0.7818], ["O", 0.6116, 0.7768, 0.702], ["O", 0.3902, 0.6359, 0.8252], ["O", 0.0701, 0.3849, 0.7846], ["O", 0.3336, 0.8379, 0.8484], ["O", 0.4411, 0.9553, 0.7037], ["O", 0.6523, 0.3376, 0.6422], ["Ho", 0.0818, 0.1708, 0.7843], ["O", 0.4304, 0.5439, 0.7416], ["Ho", 0.0656, 0.1707, 0.6764], ["O", 0.1925, 0.0763, 0.7026], ["O", 0.7405, 0.5384, 0.8875], ["O", 0.847, 0.1597, 0.9635], ["O", 0.8432, 0.4979, 0.6981], ["O", 0.9819, 0.9893, 0.6436], ["Ge", 0.3152, 0.4185, 0.8843], ["Ho", 0.9381, 0.2923, 0.7406], ["Ho", 0.7693, 0.29, 0.6753], ["O", 0.1571, 0.8298, 0.6437], ["Ge", 0.763, 0.4957, 0.7329], ["O", 0.3099, 0.3687, 0.6874], ["Ho", 0.0205, 0.4016, 0.8719], ["O", 0.1822, 0.3359, 0.9637], ["O", 0.1615, 0.6748, 0.6895], ["Ge", 0.6143, 0.4817, 0.8568], ["O", 0.4878, 0.9998, 0.6432], ["Ge", 0.0311, 0.9399, 0.7194], ["O", 0.9685, 0.8071, 0.9139], ["O", 0.329, 0.1804, 0.9637], ["Ge", 0.8482, 0.1573, 0.9252], ["O", 0.8214, 0.6625, 0.9628], ["O", 0.9885, 0.3179, 0.6933], ["Ge", 0.5303, 0.0619, 0.7348], ["Ge", 0.021, 0.674, 0.6684], ["Ge", 0.262, 0.6941, 0.824], ["O", 0.5032, 0.9909, 0.9635], ["Ho", 0.3065, 0.517, 0.7815], ["O", 0.02, 0.6065, 0.8932], ["Ho", 0.1854, 0.4958, 0.6745], ["O", 0.8925, 0.1752, 0.8518], ["O", 0.7038, 0.1893, 0.7221], ["O", 0.6043, 0.5259, 0.6931], ["O", 0.4195, 0.7945, 0.9064], ["O", 0.5901, 0.0535, 0.8589], ["Ge", 0.3412, 0.3458, 0.9504], ["O", 0.3346, 0.6562, 0.9651], ["Ho", 0.4959, 0.2733, 0.7963], ["Ho", 0.8478, 0.7873, 0.8088], ["Ho", 0.8186, 0.4823, 0.9358], ["O", 0.0992, 0.5577, 0.8365], ["Ho", 0.3253, 0.0243, 0.6727], ["O", 0.4971, 0.4914, 0.9643], ["O", 0.3271, 0.3174, 0.7843], ["O", 0.8184, 0.3769, 0.8436], ["O", 0.5041, 0.5026, 0.6411], ["O", 0.9882, 0.7919, 0.6944], ["Ho", 0.1898, 0.0003, 0.9298], ["O", 0.9996, 0.5117, 0.6446], ["O", 0.6677, 0.329, 0.9634], ["O", 0.0152, 0.9927, 0.9639], ["O", 0.4055, 0.0389, 0.9114], ["O", 0.2502, 0.7125, 0.7856], ["O", 0.0631, 0.9528, 0.7571], ["O", 0.5053, 0.2976, 0.8491], ["Ho", 0.495, 0.8351, 0.6706], ["O", 0.151, 0.3356, 0.6408], ["Ho", 0.2048, 0.6506, 0.9317], ["O", 0.9486, 0.0807, 0.9108], ["Ge", 0.6905, 0.0109, 0.7871], ["O", 0.0038, 0.7253, 0.7998], ["O", 0.3365, 0.0636, 0.8128], ["Ho", 0.7978, 0.7996, 0.6716], ["O", 0.5933, 0.3826, 0.7503], ["O", 0.855, 0.0886, 0.7683], ["O", 0.3428, 0.3176, 0.9125], ["O", 0.7585, 0.6665, 0.7402], ["O", 0.6741, 0.8877, 0.8146], ["Ge", 0.5913, 0.629, 0.7223], ["Ho", 0.8266, 0.8601, 0.9387], ["O", 0.0099, 0.0067, 0.8169], ["Ho", 0.3523, 0.2857, 0.7309], ["O", 0.2248, 0.5016, 0.8998], ["Ge", 0.9256, 0.6965, 0.8831], ["O", 0.005, 0.5146, 0.9619], ["O", 0.6608, 0.838, 0.6419], ["O", 0.6574, 0.8262, 0.9655], ["O", 0.9052, 0.9814, 0.7042], ["O", 0.3384, 0.6638, 0.6425], ["O", 0.8813, 0.4652, 0.7554], ["Ge", 0.5029, 0.9611, 0.9259], ["O", 0.1844, 0.029, 0.8818], ["Ho", 0.9396, 0.4985, 0.8019], ["Ho", 0.0209, 0.0608, 0.8634], ["O", 0.8276, 0.1682, 0.6439], ["O", 0.4802, 0.2428, 0.6912], ["O", 0.1806, 0.304, 0.8598]]}, "definitions": "The barrier for holes is the channel's valence edge less the insulator's, and that for electrons is the insulator's conduction edge less the channel's. By our own rule, the glass's valence edge passes over one filled level for every 20 anions, which in oxides usually puts it 0.2 to 0.7 eV under the highest, and with nitrogen can put it further. Its conduction edge passes over up to as many empty levels that are spread over fewer than ten atoms.", "run_times": ["r²SCAN and HSE06 on the channel's crystal in our DFT code (8 atoms): 8 s on 16 vCPUs (Intel Xeon).", "melt, quench and vibrations of the glass with PET-MAD, 6 runs (108 atoms): 1,065 to 2,475 s each on 4 vCPUs (AMD EPYC, Intel Xeon).", "r²SCAN relaxation of the glass in our DFT code, 6 runs (108 atoms): 215 to 814 s each on 16 vCPUs (Intel Xeon).", "levels of the glass in our DFT code, once with HSE06 and twice with dielectric-dependent PBE0, 6 runs (108 atoms): 336 to 1,143 s each on 16 vCPUs (AMD EPYC, Intel Xeon).", "melt and quench of the insulator on the channel with PET-MAD, 10 runs (280 atoms): 883 to 1,682 s each on 16 vCPUs (AMD EPYC, Intel Xeon).", "r²SCAN relaxation of the stack in our DFT code, 10 runs (376 atoms): 383 to 910 s each on 16 vCPUs (Intel Xeon)."]}